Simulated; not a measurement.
{"formula": "Gd", "space_group": "P6_3/mmc", "property": "relaxed structure and ground state", "method": {"name": "PBE+D3", "program": "dft", "in_general": "The crystal is relaxed with density functional theory in a plane-wave PAW code, using PBE+D3, with spin. That is PBE, a GGA functional, with the D3(BJ) correction for dispersion forces. DFT starts from a learned potential's guess (PET-MAD or PET-OMat) where that lies near the starting structure, and from the starting structure too where the guess goes far. A few collinear magnetic orders are tried wherever a moment survives, and the relaxation keeps the starting symmetry unless such an order lowers it. All this is at 0 K, for perfectly ordered crystals, without zero-point energy, spin–orbit coupling or a Hubbard U."}, "structure": {"cell": {"a": 3.54, "c": 5.666}, "sites": [["Gd", "2c", "1/3", "2/3", 0.25]], "relaxed_in": "PBE+D3", "starting_structure": "a measured one from the Crystallography Open Database", "before_relaxation": {"space_group": "P6_3/mmc", "cell": {"a": 3.636, "c": 5.783}, "sites": [["Gd", "2c", "1/3", "2/3", 0.25]]}}, "values": {"volume_Å3_per_atom": 30.73, "density_g_per_cm3": 8.5, "formation_energy_eV_per_atom": 0.0, "band_gap_eV": 0.0, "magnetic_order": "antiferromagnetic", "net_spin_moment_μB_per_formula_unit": 0.0, "largest_atomic_spin_moment_μB": 7.24}, "measured": ["Measured at an unlisted temperature: a = 3.636 Å and c = 5.783 Å (Spedding et al., Acta Crystallographica, 1956; COD 9010991). The relaxed volume is 7.1% smaller."], "notes_on_the_results": {"notes": ["Relaxed Gd: space group P6_3/mmc, 2 atoms in the primitive cell, 30.73 Å³ per atom, 8.50 g/cm³", "Neighbours: Gd has 12 Gd (6 at 3.49 and 6 at 3.54 Å) [anticuboctahedron].", "Formation energy: 0.000 eV per atom, from hcp Gd (space group P6_3/mmc, antiferromagnetic in PBE+D3, unlike the real metal).", "Magnetism: antiferromagnetic, with no net moment. Spins are opposed in all of the Gd–Gd pairs at 3.49 Å and in none at 3.54 Å. The spins form alternating (001) layers, 2.8 Å apart. The moments within atomic spheres, whose radii are about 0.4 of each atom's shortest bond and so grow with it, are Gd ±7.24 μB.", "This is the lowest state found from seven collinear starts. On the structure relaxed from parallel spins, rougher runs with fewer k-points give the states these energies in meV per Gd, by the share of Gd–Gd pairs that are opposed: this order (all at 3.52 Å, none at 3.57 Å and all at 5.01 Å), −15.8; 1/3 at 3.52 Å, 2/3 at 3.57 Å and all at 5.01 Å, −1.1; parallel, 0; half at 3.52 Å, 2/3 at 3.57 Å and half at 5.01 Å, +2.0. With each relaxed and with the full k-points, this state lies 18.6 meV per Gd below parallel spins. The list leaves out further states, from +2.4 up.", "Band gap (PBE+D3): none, so it is a metal. The density of states at the Fermi level, averaged over about 0.1 eV, is 1.34 per eV per atom."]}, "run_times": {"this_calculation": ["PBE+D3 single point, 8 runs (spin-polarised): from 4 s (2 atoms, 196 k-points) to 54 s (4 atoms, 576 k-points, light settings) on 4 vCPUs, summing to 3.8 min.", "PBE+D3 relaxation, 4 runs (2 atoms, spin-polarised): from 47 s to 91 s (both of those: 1,764 k-points, 4 steps) on 4 vCPUs, summing to 4.4 min.", "PBE+D3 single point with band energies (2 atoms, 4,332 k-points, bands at 300 k-points, spin-polarised): 41 s on 4 vCPUs (AMD EPYC).", "s-dftd3, D3 dispersion energies at several volumes (2 atoms): 1 s on 4 vCPUs (AMD EPYC).", "Together these used 36 vCPU-minutes."]}}